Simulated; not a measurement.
{"material": "amorphous ZrO₂ on monolayer MoTe₂", "family": "amorphous insulators on monolayer channels", "design": {"channel": "MoTe2", "host": "Zr", "guest": "Zr", "share": 0.4, "nitrogen": 0}, "what": "one periodic stack of amorphous ZrO₂ and monolayer MoTe₂, with two interfaces", "formula": "Mo12Zr45H8O94Te24", "method": "A stack is periodic, with one perfect trigonal prismatic sheet of 12 formula units between the two faces of a film of the insulator. The film was melted and quenched alone by the learned potential PET-MAD, with every mass set to 25 u, and four hydrogens on each face, which extra anions balance (two H₂O in an oxide). Restraints kept it within 21 Å, the anions apart, and each hydrogen on an anion near its face. That potential, with D3's dispersion, laid the sheet on the film and set the stack's height. Then r²SCAN+rVV10 relaxed its atoms for up to about eight steps at Γ, and r²SCAN at one other k-point lined up the sheet and the film's middle by the potentials at their atoms. The insulator's edges are medians over 6 cells of the glass alone, which PET-MAD quenched and r²SCAN relaxed. They are from PBE0 with 1/ε∞ of exact exchange, in one snapshot of PET-MAD's zero-point and 300 K vibrations. The sheet is cut from the 2H crystal, as r²SCAN+rVV10 relaxes that. Its edges are the free sheet's in HSE06, each moved as spin–orbit coupling moves r²SCAN's. The code is our DFT code, but for the crystal, the spin–orbit shifts and the glass's ε∞, which are VASP's.", "check_against_measurements": {"summary": "This method failed its check, against 20 barriers for holes by photoemission on MoS₂ and WS₂ of one or more layers. A change of insulator was 1.31 eV off (root mean square), where 0.5 was allowed and predicting no change gives 1.28. The values were 1.0 eV off, and the worst, one each of TiO₂ and ZnO, 2.5 eV. Three changes of channel on silica were 0.95 eV off, against 0.57. Six conduction edges by internal photoemission were from 0.4 eV too low to 1.4 eV too high. These figures are from before hydrogen was tethered to the anions in the melt. The channel's gap, which the barrier for electrons subtracts, is unchecked, as are the density, the permittivity and the bonds.", "properties": {}}, "caveats": ["The barriers rest on the dipoles of the film's faces, which the potential and the assumed amount of hydrogen set, and the standard errors leave that out. The potential feels no long-range field, and nothing keeps a film unpolarised. So a stack's barriers are for the film's middle, between faces whose own can differ by 2 eV. An insulator that is grown on a sheet may meet it quite differently, and its screening of the sheet's gap isn't included.", "A stack has a gap if r²SCAN gives it over 0.3 eV at its one k-point. The others are averaged in, and the mean is unsound if they are the majority.", "By our own rule, a cell is partly crystallised if its cations' strongest Bragg peak is over half a perfect crystal's. Glassy ones have 0.15 to 0.4 of it, and some lie between.", "The hybrid's gaps of these glasses can miss those of real films by about 2 eV either way. Silica's is 9.9 eV against a measured 8.9 (Afanas'ev and Stesmans, 2000).", "The quick quench leaves defects in some films, such as molecules of water, or silicon with under four anions."], "this_stack": {"electron_barrier_ev": 1.912, "hole_barrier_ev": 2.163, "r2scan_gap_at_one_k_point_ev": 1.518}, "mean_of_all_stacks": {"electron_barrier_ev": 1.382, "hole_barrier_ev": 2.693, "percent_with_a_gap": 100.0}, "partly_crystallised": false, "strongest_bragg_peak_of_the_cations": 0.344, "closest_pair_across_without_hydrogen": {"atoms": "Te–O", "angstrom": 3.03}, "hydrogens_on_no_anion": 0, "oxygens_with_two_or_more_hydrogens": 0, "quench_ps": 14.1, "structure_from_learned_potential": {"lattice_angstrom": [[12.271, 0.0, 0.0], [-6.135, 10.627, 0.0], [0.0, 0.0, 24.77]], "sites_fractional": [["Mo", 0.1548, 0.6658, 0.0807], ["Te", 0.8212, 0.3301, 0.0089], ["Te", 0.8192, 0.3314, 0.1546], ["Mo", 0.321, 0.9997, 0.0798], ["Te", 0.9867, 0.6638, 0.0084], ["Te", 0.9867, 0.6625, 0.1515], ["Mo", 0.1538, 0.1656, 0.0815], ["Te", 0.8193, 0.8316, 0.0093], ["Te", 0.8212, 0.8317, 0.1549], ["Mo", 0.3208, 0.499, 0.0821], ["Te", 0.9867, 0.1652, 0.0097], ["Te", 0.9879, 0.1649, 0.1547], ["Mo", 0.4883, 0.8325, 0.0811], ["Te", 0.1516, 0.4965, 0.0104], ["Te", 0.1547, 0.5006, 0.1544], ["Mo", 0.4874, 0.3318, 0.0818], ["Te", 0.1527, 0.9986, 0.0081], ["Te", 0.1542, 0.9981, 0.1524], ["Mo", 0.6536, 0.6654, 0.0822], ["Te", 0.3206, 0.3322, 0.0093], ["Te", 0.3207, 0.3319, 0.1543], ["Mo", 0.8206, 0.9985, 0.0823], ["Te", 0.4871, 0.6644, 0.0091], ["Te", 0.4865, 0.6664, 0.1545], ["Mo", 0.6539, 0.1646, 0.0817], ["Te", 0.3216, 0.8317, 0.0079], ["Te", 0.3211, 0.8345, 0.1521], ["Mo", 0.8188, 0.4962, 0.0808], ["Te", 0.489, 0.1666, 0.0085], ["Te", 0.4857, 0.1635, 0.154], ["Mo", 0.9864, 0.8313, 0.0807], ["Te", 0.6532, 0.4988, 0.0092], ["Te", 0.6531, 0.4979, 0.1547], ["Mo", 0.9864, 0.3312, 0.0829], ["Te", 0.6552, 0.9987, 0.009], ["Te", 0.6532, 0.9983, 0.1546], ["Zr", 0.0646, 0.0165, 0.387], ["Zr", 0.9701, 0.858, 0.7736], ["O", 0.9207, 0.6837, 0.7957], ["O", 0.5724, 0.8283, 0.7229], ["O", 0.6281, 0.6385, 0.7073], ["O", 0.1342, 0.2009, 0.5603], ["Zr", 0.3718, 0.0914, 0.452], ["O", 0.9094, 0.0094, 0.4137], ["O", 0.3645, 0.6796, 0.4365], ["O", 0.7554, 0.4809, 0.7092], ["Zr", 0.4514, 0.861, 0.6425], ["O", 0.2299, 0.6796, 0.5123], ["O", 0.5262, 0.5114, 0.4955], ["O", 0.2259, 0.7812, 0.6264], ["O", 0.8259, 0.3565, 0.772], ["O", 0.1571, 0.48, 0.3558], ["O", 0.7441, 0.0036, 0.3522], ["Zr", 0.3991, 0.8349, 0.4795], ["Zr", 0.9369, 0.3884, 0.6154], ["O", 0.3764, 0.8815, 0.7125], ["O", 0.0318, 0.3191, 0.4323], ["O", 0.304, 0.0277, 0.663], ["Zr", 0.3134, 0.1524, 0.6051], ["Zr", 0.2057, 0.5292, 0.4545], ["Zr", 0.8064, 0.0316, 0.7968], ["O", 0.6573, 0.4945, 0.6006], ["O", 0.768, 0.2714, 0.6492], ["Zr", 0.3909, 0.1547, 0.3235], ["O", 0.0568, 0.9138, 0.4567], ["Zr", 0.0687, 0.753, 0.4324], ["O", 0.2412, 0.2174, 0.6641], ["O", 0.7875, 0.7546, 0.511], ["O", 0.1368, 0.1609, 0.4646], ["O", 0.8354, 0.4913, 0.3122], ["O", 0.6801, 0.769, 0.4022], ["O", 0.4923, 0.0448, 0.4839], ["Zr", 0.4822, 0.8941, 0.7786], ["O", 0.5197, 0.1875, 0.3879], ["O", 0.819, 0.136, 0.4532], ["Zr", 0.7475, 0.8777, 0.5604], ["O", 0.8753, 0.2916, 0.3364], ["O", 0.8079, 0.1331, 0.7285], ["O", 0.0303, 0.7822, 0.2595], ["O", 0.2352, 0.5152, 0.729], ["Zr", 0.9178, 0.5473, 0.7497], ["O", 0.0703, 0.2366, 0.712], ["O", 0.9888, 0.6827, 0.5044], ["O", 0.3849, 0.706, 0.7926], ["O", 0.3013, 0.4186, 0.4264], ["O", 0.0894, 0.1926, 0.3498], ["O", 0.7115, 0.6542, 0.3008], ["O", 0.7681, 0.7535, 0.6114], ["O", 0.1553, 0.3376, 0.8019], ["O", 0.2682, 0.099, 0.3866], ["Zr", 0.9217, 0.1787, 0.3801], ["Zr", 0.291, 0.3235, 0.5008], ["O", 0.395, 0.492, 0.7882], ["O", 0.2712, 0.5272, 0.899], ["Zr", 0.6742, 0.62, 0.4514], ["O", 0.9333, 0.8232, 0.6954], ["Zr", 0.9875, 0.477, 0.3654], ["O", 0.5443, 0.9202, 0.4138], ["O", 0.0887, 0.8681, 0.361], ["O", 0.909, 0.0225, 0.5289], ["O", 0.4261, 0.2686, 0.4739], ["O", 0.0598, 0.6654, 0.3482], ["O", 0.0715, 0.685, 0.7076], ["Zr", 0.7158, 0.9473, 0.4389], ["O", 0.6292, 0.128, 0.3052], ["Zr", 0.904, 0.7105, 0.3282], ["Zr", 0.1162, 0.8624, 0.6658], ["Zr", 0.719, 0.8237, 0.3259], ["O", 0.0452, 0.5512, 0.4407], ["Zr", 0.6779, 0.2622, 0.7205], ["O", 0.8094, 0.8789, 0.7615], ["O", 0.5442, 0.1063, 0.7567], ["Zr", 0.2093, 0.8521, 0.3042], ["Zr", 0.8464, 0.433, 0.4897], ["O", 0.873, 0.6786, 0.4062], ["O", 0.103, 0.0048, 0.6103], ["Zr", 0.5796, 0.1015, 0.557], ["Zr", 0.0595, 0.1486, 0.6395], ["O", 0.0054, 0.758, 0.6006], ["O", 0.4945, 0.2005, 0.583], ["O", 0.936, 0.353, 0.529], ["Zr", 0.9879, 0.2277, 0.5087], ["O", 0.9016, 0.5169, 0.5762], ["O", 0.9121, 0.2009, 0.8256], ["O", 0.3803, 0.9558, 0.3386], ["O", 0.9699, 0.0015, 0.8264], ["Zr", 0.2681, 0.3177, 0.7393], ["O", 0.1499, 0.9379, 0.7455], ["Zr", 0.2608, 0.5233, 0.8188], ["Zr", 0.8296, 0.6522, 0.5668], ["O", 0.2646, 0.0638, 0.5278], ["O", 0.2646, 0.0263, 0.2732], ["Zr", 0.5456, 0.954, 0.334], ["Zr", 0.5518, 0.4731, 0.317], ["O", 0.1843, 0.4075, 0.5147], ["Zr", 0.5888, 0.4637, 0.6765], ["O", 0.998, 0.4464, 0.6964], ["Zr", 0.7462, 0.8204, 0.6857], ["O", 0.3747, 0.6729, 0.6584], ["O", 0.2641, 0.8746, 0.4479], ["O", 0.315, 0.1964, 0.7695], ["O", 0.3636, 0.311, 0.3215], ["O", 0.6067, 0.4903, 0.3885], ["O", 0.1197, 0.5361, 0.6077], ["Zr", 0.562, 0.3719, 0.5337], ["O", 0.5637, 0.8184, 0.296], ["Zr", 0.9886, 0.3125, 0.7631], ["O", 0.638, 0.9647, 0.8252], ["O", 0.5261, 0.2823, 0.6997], ["Zr", 0.3588, 0.0703, 0.7421], ["O", 0.5748, 0.3239, 0.2968], ["O", 0.7373, 0.0879, 0.5625], ["O", 0.3884, 0.3332, 0.57], ["Zr", 0.7633, 0.0894, 0.6437], ["Zr", 0.6863, 0.2849, 0.3468], ["Zr", 0.1043, 0.6726, 0.566], ["O", 0.3482, 0.9475, 0.8115], ["O", 0.2601, 0.7375, 0.2697], ["O", 0.5786, 0.0522, 0.6434], ["O", 0.4133, 0.5334, 0.3143], ["Zr", 0.079, 0.0171, 0.5231], ["O", 0.6202, 0.8499, 0.5043], ["O", 0.6815, 0.2908, 0.5178], ["Zr", 0.1841, 0.6131, 0.681], ["O", 0.4161, 0.4485, 0.6895], ["O", 0.9577, 0.2324, 0.6111], ["O", 0.0644, 0.5054, 0.8059], ["O", 0.8742, 0.0022, 0.6491], ["Zr", 0.2461, 0.3743, 0.3537], ["O", 0.4473, 0.8994, 0.5616], ["O", 0.6445, 0.8787, 0.6272], ["O", 0.9069, 0.884, 0.3232], ["Zr", 0.4488, 0.6245, 0.7246], ["O", 0.8104, 0.3928, 0.4105], ["O", 0.7399, 0.5205, 0.4993], ["H", 0.4331, 0.6206, 0.3151], ["H", 0.0262, 0.8523, 0.2442], ["H", 0.8404, 0.4792, 0.2739], ["H", 0.2378, 0.6515, 0.2753], ["H", 0.0227, 0.4873, 0.8405], ["H", 0.0383, 0.0726, 0.8441], ["H", 0.2556, 0.453, 0.9184], ["H", 0.3687, 0.9914, 0.8455]]}, "structure_after_r2scan": {"lattice_angstrom": [[12.271, 0.0, 0.0], [-6.135, 10.627, 0.0], [0.0, 0.0, 24.77]], "sites_fractional": [["Mo", 0.0747, 0.6524, 0.0923], ["Te", 0.7427, 0.3191, 0.0192], ["Te", 0.7418, 0.3189, 0.1653], ["Mo", 0.2428, 0.9875, 0.0922], ["Te", 0.9067, 0.6521, 0.0201], ["Te", 0.9037, 0.6479, 0.1634], ["Mo", 0.0748, 0.1534, 0.0929], ["Te", 0.7416, 0.82, 0.0207], ["Te", 0.7432, 0.821, 0.1664], ["Mo", 0.2416, 0.4869, 0.0927], ["Te", 0.908, 0.1528, 0.0204], ["Te", 0.9086, 0.1536, 0.166], ["Mo", 0.4106, 0.8205, 0.092], ["Te", 0.0745, 0.4861, 0.02], ["Te", 0.0754, 0.4876, 0.1658], ["Mo", 0.4078, 0.3212, 0.0923], ["Te", 0.0747, 0.9865, 0.0201], ["Te", 0.0767, 0.9876, 0.1648], ["Mo", 0.576, 0.6535, 0.0939], ["Te", 0.2405, 0.3198, 0.0199], ["Te", 0.2412, 0.3203, 0.1656], ["Mo", 0.7414, 0.9865, 0.0934], ["Te", 0.4109, 0.6535, 0.0205], ["Te", 0.408, 0.6536, 0.1657], ["Mo", 0.577, 0.1533, 0.092], ["Te", 0.2424, 0.8198, 0.0196], ["Te", 0.2439, 0.8203, 0.1633], ["Mo", 0.7376, 0.4826, 0.0918], ["Te", 0.4096, 0.1545, 0.0198], ["Te", 0.4108, 0.1552, 0.1639], ["Mo", 0.9081, 0.8199, 0.0929], ["Te", 0.5736, 0.4874, 0.0197], ["Te", 0.5732, 0.485, 0.1658], ["Mo", 0.9089, 0.3202, 0.0929], ["Te", 0.5768, 0.9865, 0.0194], ["Te", 0.5742, 0.9866, 0.1656], ["Zr", 0.0936, 0.0286, 0.4002], ["Zr", 0.9892, 0.8614, 0.7685], ["O", 0.9454, 0.6894, 0.7922], ["O", 0.5971, 0.847, 0.7133], ["O", 0.648, 0.6472, 0.6979], ["O", 0.1863, 0.2004, 0.5661], ["Zr", 0.3967, 0.0901, 0.4446], ["O", 0.9168, 0.9981, 0.4098], ["O", 0.3777, 0.6682, 0.4356], ["O", 0.7672, 0.4823, 0.7046], ["Zr", 0.4832, 0.8617, 0.6378], ["O", 0.2421, 0.6782, 0.5082], ["O", 0.5358, 0.4977, 0.4882], ["O", 0.2459, 0.7942, 0.62], ["O", 0.8448, 0.3647, 0.7667], ["O", 0.1598, 0.4581, 0.3554], ["O", 0.7461, 0.9885, 0.3443], ["Zr", 0.412, 0.828, 0.4766], ["Zr", 0.9684, 0.4016, 0.6144], ["O", 0.3751, 0.8392, 0.7062], ["O", 0.0284, 0.2869, 0.44], ["O", 0.3316, 0.0333, 0.6615], ["Zr", 0.3397, 0.1644, 0.6056], ["Zr", 0.2223, 0.5181, 0.4543], ["Zr", 0.8268, 0.0359, 0.7828], ["O", 0.6812, 0.5037, 0.5965], ["O", 0.7931, 0.2805, 0.6431], ["Zr", 0.4135, 0.1542, 0.3196], ["O", 0.0648, 0.8989, 0.4638], ["Zr", 0.08, 0.7498, 0.4305], ["O", 0.2662, 0.2194, 0.6714], ["O", 0.7935, 0.7445, 0.5033], ["O", 0.1639, 0.1426, 0.4683], ["O", 0.8599, 0.4923, 0.3077], ["O", 0.6872, 0.7533, 0.3923], ["O", 0.5121, 0.0384, 0.479], ["Zr", 0.5057, 0.9092, 0.7714], ["O", 0.5433, 0.2013, 0.3878], ["O", 0.8063, 0.11, 0.4485], ["Zr", 0.7619, 0.8678, 0.5494], ["O", 0.8857, 0.283, 0.3363], ["O", 0.8107, 0.1461, 0.7214], ["O", 0.0624, 0.7782, 0.2618], ["O", 0.2686, 0.5468, 0.7295], ["Zr", 0.9349, 0.5548, 0.743], ["O", 0.099, 0.2652, 0.7098], ["O", 0.9908, 0.6535, 0.499], ["O", 0.4259, 0.7269, 0.7932], ["O", 0.3043, 0.3983, 0.4242], ["O", 0.1015, 0.1861, 0.3529], ["O", 0.7225, 0.6403, 0.2949], ["O", 0.8036, 0.7669, 0.6041], ["O", 0.1788, 0.3623, 0.8016], ["O", 0.2897, 0.1089, 0.3839], ["Zr", 0.9314, 0.168, 0.3793], ["Zr", 0.3132, 0.3263, 0.5038], ["O", 0.4182, 0.508, 0.7882], ["O", 0.2641, 0.561, 0.8965], ["Zr", 0.6838, 0.6078, 0.4436], ["O", 0.9504, 0.8192, 0.6907], ["Zr", 0.0039, 0.4754, 0.3613], ["O", 0.5403, 0.899, 0.4043], ["O", 0.0989, 0.8745, 0.3638], ["O", 0.9328, 0.0206, 0.5353], ["O", 0.4399, 0.2537, 0.4782], ["O", 0.086, 0.6714, 0.3496], ["O", 0.088, 0.6958, 0.7002], ["Zr", 0.7105, 0.9228, 0.4257], ["O", 0.6227, 0.1175, 0.3041], ["Zr", 0.917, 0.7099, 0.323], ["Zr", 0.1431, 0.8736, 0.6602], ["Zr", 0.7278, 0.8132, 0.3137], ["O", 0.0596, 0.5376, 0.4372], ["Zr", 0.6997, 0.2644, 0.7138], ["O", 0.8207, 0.867, 0.7591], ["O", 0.5551, 0.1028, 0.744], ["Zr", 0.2291, 0.8596, 0.3134], ["Zr", 0.8721, 0.4428, 0.4841], ["O", 0.8857, 0.6729, 0.4011], ["O", 0.1199, 0.0117, 0.6195], ["Zr", 0.5981, 0.1052, 0.5516], ["Zr", 0.09, 0.162, 0.6423], ["O", 0.0393, 0.7898, 0.5832], ["O", 0.5195, 0.2031, 0.5815], ["O", 0.9566, 0.3641, 0.5286], ["Zr", 0.9386, 0.1936, 0.5101], ["O", 0.9275, 0.5323, 0.5832], ["O", 0.9305, 0.2006, 0.8165], ["O", 0.395, 0.9776, 0.35], ["O", 0.9984, 0.0186, 0.8116], ["Zr", 0.2915, 0.335, 0.7421], ["O", 0.171, 0.9515, 0.7401], ["Zr", 0.289, 0.5493, 0.818], ["Zr", 0.852, 0.6543, 0.5607], ["O", 0.2848, 0.0476, 0.5362], ["O", 0.281, 0.0191, 0.2731], ["Zr", 0.5401, 0.9355, 0.3254], ["Zr", 0.5643, 0.4673, 0.3106], ["O", 0.2366, 0.4314, 0.5184], ["Zr", 0.6037, 0.4672, 0.671], ["O", 0.0238, 0.4617, 0.6952], ["Zr", 0.7798, 0.8275, 0.6791], ["O", 0.4075, 0.6743, 0.6496], ["O", 0.2761, 0.8713, 0.4458], ["O", 0.3401, 0.2175, 0.7752], ["O", 0.377, 0.3054, 0.3144], ["O", 0.6204, 0.4789, 0.3825], ["O", 0.1485, 0.5503, 0.6073], ["Zr", 0.585, 0.3707, 0.5312], ["O", 0.5735, 0.8067, 0.285], ["Zr", 0.0134, 0.333, 0.763], ["O", 0.6639, 0.9745, 0.8152], ["O", 0.5386, 0.2833, 0.6956], ["Zr", 0.3765, 0.0954, 0.7393], ["O", 0.5921, 0.3206, 0.2919], ["O", 0.7671, 0.105, 0.554], ["O", 0.425, 0.3462, 0.5736], ["Zr", 0.7932, 0.0982, 0.6396], ["Zr", 0.703, 0.2831, 0.3434], ["Zr", 0.1249, 0.6785, 0.563], ["O", 0.3763, 0.97, 0.8038], ["O", 0.3501, 0.7901, 0.2943], ["O", 0.6062, 0.0545, 0.6365], ["O", 0.4265, 0.5294, 0.3129], ["Zr", 0.107, 0.0075, 0.5316], ["O", 0.6289, 0.8441, 0.4964], ["O", 0.704, 0.2918, 0.5142], ["Zr", 0.2189, 0.6412, 0.6794], ["O", 0.4345, 0.4574, 0.6904], ["O", 0.98, 0.2341, 0.6065], ["O", 0.0867, 0.5268, 0.8011], ["O", 0.9077, 0.0256, 0.6663], ["Zr", 0.2608, 0.3639, 0.3501], ["O", 0.4716, 0.8951, 0.5575], ["O", 0.688, 0.8937, 0.6195], ["O", 0.9098, 0.8668, 0.307], ["Zr", 0.4749, 0.6385, 0.7213], ["O", 0.8281, 0.3937, 0.407], ["O", 0.7547, 0.5174, 0.4952], ["H", 0.4509, 0.618, 0.3155], ["H", 0.0626, 0.8502, 0.2451], ["H", 0.8608, 0.4804, 0.2691], ["H", 0.3362, 0.7094, 0.2821], ["H", 0.0569, 0.5262, 0.8373], ["H", 0.0661, 0.0927, 0.8282], ["H", 0.2451, 0.5075, 0.9275], ["H", 0.3336, 0.9542, 0.8379]]}, "definitions": "The barrier for holes is the channel's valence edge less the insulator's, and that for electrons is the insulator's conduction edge less the channel's. By our own rule, the glass's valence edge passes over one filled level for every 20 anions, which in oxides usually puts it 0.2 to 0.7 eV under the highest, and with nitrogen can put it further. Its conduction edge passes over up to as many empty levels that are spread over fewer than ten atoms.", "run_times": ["r²SCAN and HSE06 on the channel in our DFT code, 2 runs (3 to 12 atoms): 17 to 235 s each on 16 vCPUs (AMD EPYC, Intel Xeon).", "melt, quench and vibrations of the glass with PET-MAD, 6 runs (99 atoms): 888 to 1,535 s each on 4 vCPUs (AMD EPYC, Intel Xeon).", "r²SCAN relaxation of the glass in our DFT code, 6 runs (99 atoms): 70 to 394 s each on 16 vCPUs (AMD EPYC, Intel Xeon).", "levels of the glass in our DFT code, once with HSE06 and twice with dielectric-dependent PBE0, 6 runs (99 atoms): 195 to 486 s each on 16 vCPUs (AMD EPYC, Intel Xeon).", "melt and quench of the film with PET-MAD, 16 runs (147 atoms): 2,416 to 3,222 s each on 4 vCPUs (AMD EPYC).", "relaxation of the sheet on the film with PET-MAD and D3, 16 runs (183 atoms): 358 to 767 s each on 4 vCPUs (AMD EPYC).", "r²SCAN+rVV10 relaxation of the stack in our DFT code, 16 runs (183 atoms): 97 to 179 s each on 16 vCPUs (AMD EPYC)."]}